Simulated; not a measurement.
{"fragment": "Co(CH3CH(CH3)NC(CH2)NCH(CH3)CH3)(iPr-amd)", "formula": "CoC16H33N4", "abbreviations": {"iPr-amd": "N,N'-diisopropylacetamidinate, C8H17N2"}, "face": "CoSi₂(111)", "about": "Part of a network of reactions for the thermal atomic layer deposition of CoSi2 on itself. The slab was cut from the crystal at rev-vdW-DF2's lattice (a = 5.349 Å), and is 10.7 Å thick, with its lowest 50% of atoms held and Si outermost. In rev-vdW-DF2 it had the lowest surface energy of 18 endings of 9 low-index faces that aren't polar, each in its smallest cell, at chemical potentials midway between those of the film's equilibria with its two neighbouring solids. In rev-vdW-DF2's tests of this slab with Cl, CO and an adatom, a finer k-mesh than the energies' moved an energy of adsorption by up to 0.02 eV (1.6%), a wider cell (where the site was the same) by 0.01 eV (1.2%), and more held layers by 0.09 eV (7.5%), where the percentages are of those energies' mean size.", "method": "Plane-wave PAW DFT. rev-vdW-DF2 made the structures and vibrations, from starts that learned potentials proposed, and r²SCAN+rVV10, optB88-vdW and RPBE are single points on those structures. optB88-vdW is close kin to rev-vdW-DF2, so their agreement shows little, and RPBE has no dispersion, so it binds large fragments too weakly. A star marks what is adsorbed. Each fragment is alone in its cell on a clean face, where a film that grows is crowded and rough. Energies are electronic, with no zero-point energy unless they say so. The slab is Co48Si96, with its lowest 72 atoms held, in a cell of 1.49 nm² by 30 Å, with a dipole correction. Its k-mesh is 2×2 shifted for structures and 3×3 shifted for energies, which are extrapolated from a Gaussian smearing of 0.2 eV. Each energy had a search for lower electronic states. rev-vdW-DF2's also tested for a magnet, and the other methods have spin only where it found one. Free molecules and solids were relaxed in rev-vdW-DF2 too, in cells and meshes of their own, and each method has one cutoff for them and the slab. Atoms count as bonded within 1.22 times the sum of their covalent radii plus 0.1 Å, and hollows of different stacking aren't told apart. Wavenumbers are with the slab held still, so by the reduced mass the stretch of a bond to one of its atoms is too low, by up to about half where that atom is much the lighter.", "search": "The learned potential PET-MAD relaxed 112 starts, which were made by docking it at random sites. It then tried 96 changes to the lowest. Another learned potential relaxed 144 more starts. DFT relaxed 3 of the proposed structures.", "known_errors": ["Against 9 binding energies of H, O and small molecules on Ru, Rh and Ir, derived from measurements, the mean absolute error was 0.33 eV (29% of the mean size) in rev-vdW-DF2, 0.49 (43%) in r²SCAN+rVV10, 0.33 (29%) in optB88-vdW and 0.29 (25%) in RPBE. In rev-vdW-DF2, all of them were too strong. RPBE's error is mostly that of NH₃ and two alkanes, which it binds too weakly or not at all. In rev-vdW-DF2, 7 differences between them of over 0.2 eV (0.61 on average) were 25% off, and 100% had the right sign. So rev-vdW-DF2 missed our pass mark (0.2 eV and 25%, with differences under 50% off and 85% right in sign). Trends between faces are barely tested. No measured case had a halogen, a precursor or a large ligand, or was on Mo or a compound.", "In all 26 whole reactions that were checked against tabulated enthalpies (of metal halides, carbonyls and RuO₄), all four methods put the way from the gaseous precursor to the film too far uphill, by a mean 1.6 to 1.9 eV a molecule (47% to 57% of the mean size). Their spread doesn't show this error, and how it's shared among the steps is unknown.", "A random 75 early fragments were searched again, about three times as hard and from another seed. In rev-vdW-DF2 that found a state over 0.1 eV lower (3% of a mean formation energy) in 6 of them, by at most 0.8 eV. The larger ones among them had had about 50 to 65 starts on PET-MAD, where later ones have 112."], "first_starts_that_became_something_else_on_PET-MAD": {"Co(CH3CH(CH3)NC(CH2)NCH(CH3)CH3)* + iPr-amd*": 1, "Co(iPr-amd)* + CH3CH(CH3)NC(CH2)NCH(CH3)CH3*": 1, "Co(CH3CH(CH3)NCNCH(CH3)CH3)(iPr-amd)(CH2)*": 1}, "formation_energy_eV": {"reaction": "Co(solid) + 16 CH4(g) + 4 NH3(g) → Co(CH3CH(CH3)NC(CH2)NCH(CH3)CH3)(iPr-amd)* + 21.5 H2(g)", "rev-vdW-DF2": 12.22, "r²SCAN+rVV10": 13.37, "optB88-vdW": 11.72, "RPBE": 19.14, "range": "7.42 eV, 53% of their mean size (1.65 eV without RPBE)", "signs": "agree"}, "in_rev-vdW-DF2": {"bonded": "Co to 1 Co and 2 Si; C to 1 Si; N to 1 Co and 1 Si; N to 1 Si", "bonds_to_the_slab_Å": {"Co1–Si(s)": [2.35, 2.85], "Co1–Co(s)": [2.4], "C2–Si(s)": [1.99], "N6–Si(s)": [1.86], "N6–Co(s)": [2.12], "N44–Si(s)": [1.87]}, "own_bonds_Å": {"C2–C5": 1.46, "C5–N6": 1.45, "N6–C7": 1.52, "C7–C9": 1.52, "C7–C13": 1.53, "Co1–N17": 1.98, "C5–N17": 1.31, "N17–C18": 1.5, "C18–C20": 1.53, "C18–C24": 1.53, "C28–C32": 1.5, "Co1–N33": 2.12, "C32–N33": 1.29, "N33–C34": 1.48, "C34–C36": 1.54, "C34–C40": 1.53, "Co1–N44": 2.13, "C32–N44": 1.44, "N44–C45": 1.51, "C45–C47": 1.53, "C45–C51": 1.53}, "bader_charge_e": -1.41, "bader_charges_e": {"Co1": 0.56, "C2": -0.51, "C5": 0.87, "N6": -1.3, "C7": 0.28, "C9": 0.02, "C13": 0.01, "N17": -1.1, "C18": 0.32, "C20": 0.01, "C24": 0.02, "C28": 0.01, "C32": 0.95, "N33": -1.13, "C34": 0.34, "C36": 0.03, "C40": 0.01, "N44": -1.31, "C45": 0.3, "C47": 0.02, "C51": 0.01}, "work_function_eV": {"clean": 5.15, "with_it": 3.4}, "d_band_centre_of_the_bonded_atoms_when_clean_eV": -1.25, "moment_of_the_cell_μB": 1.76, "largest_move_of_a_slab_atom_Å": 0.2, "poses_and_their_eV_above_it_on_the_structures_mesh": [["Co to 1 Co and 2 Si; C to 1 Si; N to 1 Co and 1 Si; N to 1 Si", 0.0], ["Co to 1 Co and 1 Si; C to 1 Si; N to 1 Si (×2)", 0.28], ["Co to 1 Co and 1 Si; C to 1 Si; N to 1 Co and 1 Si; N to 1 Si", 0.56]], "structure_Å": "Co1 0.00 0.00 1.66; C2 -2.73 3.10 1.95; H3 -2.19 3.83 2.55; H4 -3.82 3.23 2.04; C5 -2.29 1.71 2.08; N6 -3.12 0.75 1.39; C7 -4.17 0.15 2.30; H8 -4.86 -0.37 1.61; C9 -3.58 -0.89 3.25; H10 -3.01 -1.65 2.70; H11 -4.41 -1.41 3.78; H12 -2.93 -0.43 4.00; C13 -4.99 1.17 3.09; H14 -5.80 0.63 3.60; H15 -5.46 1.93 2.45; H16 -4.38 1.68 3.85; N17 -1.15 1.31 2.60; C18 -0.49 2.13 3.67; H19 0.26 1.43 4.07; C20 0.29 3.36 3.21; H21 -0.35 4.20 2.90; H22 0.91 3.72 4.05; H23 0.94 3.13 2.36; C24 -1.44 2.43 4.83; H25 -2.21 3.16 4.57; H26 -1.94 1.51 5.17; H27 -0.86 2.83 5.67; C28 3.04 -2.31 3.09; H29 2.92 -3.31 2.65; H30 3.07 -2.39 4.19; H31 4.00 -1.92 2.74; C32 1.91 -1.42 2.66; N33 1.76 -0.15 2.84; C34 2.66 0.73 3.62; H35 2.31 1.74 3.39; C36 2.47 0.47 5.12; H37 2.98 1.25 5.70; H38 2.90 -0.50 5.42; H39 1.40 0.47 5.41; C40 4.15 0.72 3.27; H41 4.32 0.83 2.19; H42 4.67 -0.19 3.62; H43 4.62 1.58 3.77; N44 0.76 -1.96 1.98; C45 -0.13 -2.81 2.85; H46 -1.03 -2.94 2.24; C47 -0.48 -2.09 4.15; H48 -1.28 -2.64 4.67; H49 0.38 -2.04 4.83; H50 -0.83 -1.06 3.96; C51 0.43 -4.20 3.16; H52 -0.39 -4.85 3.52; H53 0.85 -4.68 2.26; H54 1.20 -4.17 3.95; Co(s) -0.31 -0.44 -0.68; Si(s) -2.39 -0.46 0.17; Si(s) 0.81 1.49 0.02; Si(s) -2.46 3.44 0.01; Co(s) -3.62 1.44 -0.55; Si(s) 0.86 -2.31 0.15"}, "run_times": ["a search for a fragment's poses with the learned potential PET-MAD (198 atoms): 2,853 s on 16 vCPUs (AMD EPYC).", "relaxations with a learned potential, and not DFT (198 atoms): 40 s on one shared H100.", "rev-vdW-DF2 relaxation of a slab, 4 runs (144 to 198 atoms): 66 to 2,168 s each on 16 vCPUs (AMD EPYC, Intel Xeon).", "rev-vdW-DF2 single point on a slab, with a search for lower electronic states, 2 runs (144 atoms): 41 to 635 s each on 16 vCPUs (AMD EPYC).", "r²SCAN+rVV10 single point on a slab, with a search for lower electronic states (144 atoms): 256 s on 16 vCPUs (AMD EPYC).", "optB88-vdW single point on a slab, with a search for lower electronic states (144 atoms): 76 s on 16 vCPUs (AMD EPYC).", "RPBE single point on a slab, with a search for lower electronic states (144 atoms): 65 s on 16 vCPUs (AMD EPYC).", "rev-vdW-DF2 single point on a slab, with a search for lower electronic states (198 atoms): 398 s on 32 vCPUs (AMD EPYC).", "rev-vdW-DF2 force constants of an adsorbate by finite differences in the DFT code, 9 runs (198 atoms): 1,632 to 5,793 s each on 16 vCPUs (AMD EPYC, Intel Xeon).", "r²SCAN+rVV10 single point on a slab, with a search for lower electronic states (198 atoms): 684 s on 32 vCPUs (AMD EPYC).", "optB88-vdW single point on a slab, with a search for lower electronic states (198 atoms): 722 s on 32 vCPUs (Intel Xeon).", "RPBE single point on a slab, with a search for lower electronic states (198 atoms): 413 s on 32 vCPUs (Intel Xeon)."]}